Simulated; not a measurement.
{"formula": "NiTiTe2", "space_group": "Pmna", "property": "band gap", "method": {"name": "HSE06, without phonons or spin–orbit coupling, but for the values that name the coupling", "program": "dft", "known_error": "In our tests HSE06 closed several narrow gaps, of up to 0.3 eV, and an optical one of 0.75 eV. A zero can also be false where the real crystal has a lower symmetry."}, "notes": ["The calculation keeps the crystal's symmetry, so it could miss a gap that needs orbitals or charges to order, or atoms to pair."], "values": {"band_gap_eV": 0.0, "band_gap_with_spin_orbit_eV": 0.0}, "structure": {"cell": {"a": 7.829, "b": 7.278, "c": 6.374}, "sites": [["Ni", "4h", 0, 0.119, 0.1386], ["Ti", "4e", 0.2849, 0, 0], ["Te", "4g", 0.25, 0.3134, 0.25], ["Te", "4h", 0, 0.2134, 0.7477]], "relaxed_in": "r²SCAN+rVV10", "starting_structure": "a calculated one from the Open Quantum Materials Database"}, "ground_state": {"method": "r²SCAN+rVV10", "program": "dft", "energy_above_hull_meV_per_atom": 0, "band_gap_eV": 0.0, "band_gap_with_spin_orbit_eV": 0.0, "magnetic_order": "none"}, "notes_on_the_results": {"notes": ["The valence and conduction bands overlap, by at least 0.54 eV.", "When HSE06 is made self-consistent with spin–orbit coupling, any gap is still under 0.05 eV."]}, "run_times": {"this_property": ["HSE06 single point with band energies (16 atoms, 54 k-points, bands at 17 k-points): 1.9 min on 16 vCPUs (Intel Xeon).", "HSE06 single point (16 atoms, 54 k-points): 54 s on 16 vCPUs (Intel Xeon 6975P-C).", "HSE06+SOC single point with band energies (16 atoms, 54 k-points, bands at 3 k-points): 34 min on 8 vCPUs (Intel Xeon).", "Together these used 5.3 vCPU-hours."]}}